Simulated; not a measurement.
{"step": "O–H → H on another O, sought towards the channel's middle, in a cell of charge +1", "site": "one of the stack's own O atoms", "place": "0.1 Å into the amorphous HfO₂ from interface 2, amorphous InGa₃Zn₂O₈ over amorphous HfO₂", "stack": "amorphous HfO₂ on amorphous InGa₃Zn₂O₈", "series": ["a proton's hop in amorphous HfO₂, towards the channel's middle, in a stack of amorphous HfO₂ on amorphous InGa₃Zn₂O₈, by its depth at interface 2, amorphous InGa₃Zn₂O₈ over amorphous HfO₂"], "model": "The clean cell has 260 atoms and is 11.0 × 11.0 Å in the plane. It repeats 14 Å of amorphous InGa₃Zn₂O₈ and 12 Å of amorphous HfO₂, with no vacuum. The periodic stack has 14 Å of amorphous InGa₃Zn₂O₈ and 12 Å of amorphous HfO₂, with two abrupt interfaces and no hydrogen. Both glasses were melted and quenched together, with walls to keep their cations from mixing, on the learned potential NEP89, and then annealed on the learned potential PET-MAD, while a restraint kept the layers from polarising along the normal. This one was chosen from 8 that r²SCAN relaxed, by their energies, gaps, built-in fields and odd coordinations. It was quenched as InGaZnO₄, and Ga then replaced half of the In, evenly in depth and on the sites with fewer neighbours. r²SCAN aged it by keeping whichever of 601 local disturbances lowered it, and relaxed its atoms and its period at a fixed area. The glass rearranged on that replacement, with atoms moving by up to 2.3 Å, so a site may have other neighbours than in the InGaZnO₄ stack. It is one model of many possible local structures.", "method": "Plane-wave PAW DFT in our DFT code, with waves that fade out about a cutoff of 510 eV and end at 561, the one k-point (¼, ¼, ¼) and 0.01 eV of Gaussian smearing. A model of springs sketched routes for this step, with its possible partners and the sides from which they meet. A learned potential followed those, and proposed 3 routes. The meta-GGA r²SCAN took a single point at each one's top, and relaxed the ends of the lowest 2, with all atoms free in a fixed lattice. It ran a climbing-image nudged elastic band of five inner images on 1 of them. The screened hybrid HSE06 then relaxed that route's ends and band again. The values in the double range-separated hybrid HISS are single points on HSE06's structures. A charge's periodic images are removed by this study's own solution of Komsa and Pasquarello's model for layered dielectrics. A band edge is the bulk's in the same functional, lined up by the potential in its layer. Every functional's start, top and end were solved with a search for lower electronic states. This is one step at one site of one model, and another mechanism can be lower. The energies have no vibrations, tunnelling or temperature.", "known_errors": "Against 10 measured activation energies of H₂'s reaction with dangling bonds and of the H's loss, with zero-point terms, HSE06 was 0.35 eV off on average (16% of their size). That missed our marks, but beat predicting no change between like cases. The others' mean misses were: HISS 0.36 eV (17%), r²SCAN 0.39 eV (18%). At the Si and Ge of a channel, its barriers counted from H₂ in the gas were on average 0.33 eV too low (21%), and its energies to free an H atom 0.48 eV too high (18%). Some of the measured barriers count from H₂ dissolved in the oxide, which could move that first error by 0.1 eV (6%) either way. Those are all in Si, SiGe, SiC or SiO₂, and no other material's, passivant's or step's energy was checked. In 162 cases drawn at random, a wider search from another seed found a top over 0.1 eV lower in r²SCAN for 11, by up to 1.05 eV (65% of its barrier). In 124 cases, VASP's r²SCAN barrier on the same structures differed by 0.01 eV on average (0.9%).", "notes": ["The two paths differ in whether O125–Hf155 changes, so some of the functionals' spread may come from that."], "conventions": "The reaction energy is the end's less the start's. Each is this route's own local minimum, with the reactants or the products side by side, and their lowest form can lie well under it. Atoms keep their numbers in the clean stack, but for added ones and the site's own H, which follow those, and z runs across the layers. Each near atom is given in one periodic image, so a bond may cross the cell's edge. An IAO charge is an atom's charge in our DFT code's intrinsic atomic orbitals. This thin cell's gap is wider than the bulk's, so it can hold a carrier on atoms that it would leave in a thick layer.", "bonds_in_HSE06": {"broken": ["Zn52–O96", "O125–H261"], "formed": ["Zn52–O124", "Zn52–O220", "O96–H261"]}, "barrier_eV": {"HSE06": 0.08, "HISS": 0.13, "r²SCAN": 0.07}, "reverse_barrier_eV": {"HSE06": 0.57, "HISS": 0.61, "r²SCAN": 0.58}, "reaction_energy_eV": {"HSE06": -0.49, "HISS": -0.48, "r²SCAN": -0.51}, "agreement_of_the_functionals": {"spread_of_the_barrier": "0.06 eV, or 75% of HSE06's barrier", "all_give_the_reaction_energy_one_sign": true}, "paths": {"HSE06": {"distance_along_it_angstrom": [0.0, 0.58, 0.89, 1.29, 1.65, 1.92, 2.27], "uncorrected_energy_eV": [0.0, 0.07, -0.2, -0.42, -0.47, -0.48, -0.49], "lengths_angstrom": {"Zn52–O96": [1.97, 2.02, 2.08, 2.19, 2.31, 2.52, 2.78], "Zn52–O124": [2.54, 2.45, 2.4, 2.26, 2.18, 2.16, 2.14], "Zn52–O220": [3.19, 3.15, 3.09, 2.93, 2.76, 2.52, 2.25], "O96–H261": [1.75, 1.3, 1.03, 0.98, 0.97, 0.97, 0.97], "O125–H261": [1.0, 1.16, 1.54, 1.96, 2.23, 2.28, 2.34]}}, "r²SCAN": {"distance_along_it_angstrom": [0.0, 0.44, 0.78, 1.21, 1.64, 2.03, 2.47], "uncorrected_energy_eV": [0.0, 0.01, 0.07, -0.3, -0.47, -0.5, -0.51], "lengths_angstrom": {"Zn52–O96": [1.99, 1.98, 2.03, 2.12, 2.25, 2.43, 2.71], "Zn52–O124": [2.46, 2.46, 2.4, 2.31, 2.2, 2.17, 2.14], "Zn52–O220": [3.14, 3.17, 3.13, 3.03, 2.84, 2.58, 2.29], "O96–H261": [1.83, 1.67, 1.32, 1.01, 0.98, 0.97, 0.97], "O125–Hf155": [3.38, 3.51, 3.56, 3.4, 3.18, 3.0, 2.82], "O125–H261": [0.99, 1.01, 1.16, 1.69, 2.11, 2.28, 2.4]}}}, "hydrogen's_vibrations_in_r²SCAN": {"moving_atoms_with_all_others_held": ["H261"], "harmonic_modes_per_cm": {"start": [836, 1106, 3103], "top": ["557i", 1371, 1502], "end": [625, 977, 3550]}, "zero_point_energy_to_add_eV": {"barrier": {"H": -0.135, "D": -0.095}, "reverse_barrier": {"H": -0.141, "D": -0.1}, "reaction_energy": {"H": 0.007, "D": 0.005}}}, "rates": {"about": "Estimates as (kT/h) exp(−barrier/kT), with any zero-point term above, and with no entropy or tunnelling. They are for atoms that already lie as at that end, so the supply of a reactant isn't in them. A barrier under 0.15 eV has none, nor has a path with no top between its ends, or an end that is held or that lies over a dip. The isotope ratio is from the harmonic partition functions of the modes above. An error of 0.1 eV is a factor of 18 at 125 °C, and of 6 at 400 °C.", "reverse at 125 °C": {"log10_per_second": {"HSE06": 7.5, "HISS": 7.0, "r²SCAN": 7.4}, "spread_in_decades": 0.5, "rate_over_that_with_D_for_every_moving_H": 3.8}, "reverse at 400 °C": {"log10_per_second": {"HSE06": 9.9, "HISS": 9.6, "r²SCAN": 9.9}, "spread_in_decades": 0.3, "rate_over_that_with_D_for_every_moving_H": 2.4}}, "electrons_in_HSE06": {"gap of amorphous InGa₃Zn₂O₈, eV": 2.86, "start": {"iao_charges": {"H261": 0.36, "O96": -1.35, "O125": -0.88}}, "top": {"iao_charges": {"H261": 0.34, "O96": -1.25, "O125": -0.92}}, "end": {"iao_charges": {"H261": 0.36, "O96": -1.09, "O125": -0.97}}}, "ends_in_HSE06": {"start": [{"atom": "H261", "bonds_angstrom": {"O125": 0.997}}, {"atom": "O96", "bonds_angstrom": {"Zn46": 1.958, "Zn52": 1.972, "Zn49": 1.972}, "bond_angles_degrees": [96.4, 103.6, 154.5]}, {"atom": "O125", "bonds_angstrom": {"H261": 0.997, "Zn50": 2.022, "In39": 2.234, "Hf162": 2.253}, "bond_angles_degrees": [86.5, 94.5, 96.4, 96.8, 129.9, 132.9]}], "end": [{"atom": "H261", "bonds_angstrom": {"O96": 0.966}}, {"atom": "O96", "bonds_angstrom": {"H261": 0.966, "Zn49": 2.007, "Zn46": 2.026}, "bond_angles_degrees": [95.3, 105.0, 108.3]}, {"atom": "O125", "bonds_angstrom": {"Zn50": 1.968, "Hf162": 2.082, "In39": 2.171}, "bond_angles_degrees": [94.0, 128.3, 129.3]}]}, "near_atoms_in_HSE06_angstrom": {"start": {"H261": [0.25, -0.01, -0.28], "O125": [0.82, -0.69, -0.74], "O96": [-0.95, 0.21, 0.98], "Zn50": [0.27, -1.96, 0.74], "Zn46": [-2.33, -0.68, -0.08], "O99": [-1.74, 0.4, -1.72], "Zn52": [0.32, 0.38, 2.48], "O102": [1.76, 1.18, 1.51], "Hf162": [-0.11, -0.35, -2.76], "In39": [2.76, -0.07, 0.17], "Zn49": [-1.49, 2.11, 0.95], "O204": [0.83, 1.48, -2.23], "O70": [2.25, -1.77, 1.37], "Zn53": [0.12, 2.98, -1.3], "O256": [-0.86, -2.27, -2.31], "O103": [-1.28, -2.52, 1.89], "O110": [0.06, 3.29, 0.57], "O230": [0.7, -3.7, 0.1], "O225": [3.5, 0.89, -1.54], "O81": [-3.95, -0.55, 1.12], "O215": [-0.55, 0.97, 4.03], "O124": [0.9, -1.66, 3.88], "O228": [-2.93, 2.38, 2.28], "Hf155": [0.35, -3.87, -2.02], "O220": [3.14, 0.36, 3.97]}, "top, those over 0.1 Å from the start": {"H261": [0.0, 0.0, 0.0], "O125": [0.72, -0.63, -0.65], "O96": [-0.89, 0.28, 0.91], "Zn50": [0.3, -2.03, 0.68]}, "end, those over 0.1 Å from the start": {"H261": [-0.25, 0.41, 0.31], "O125": [0.99, -1.09, -0.98], "Zn46": [-2.41, -0.68, -0.17], "Zn52": [0.94, 0.29, 2.94], "O102": [1.69, 1.13, 1.39], "Hf162": [-0.02, -0.4, -2.66], "In39": [2.67, -0.17, 0.05], "Zn49": [-1.49, 2.2, 1.07], "O204": [0.88, 1.42, -2.12], "O256": [-1.0, -2.31, -2.33], "O220": [2.96, 0.41, 3.91]}}, "other_routes_in_r²SCAN": ["Its end relaxed to the start's bonds, or most of the way."], "run_times": ["r²SCAN relaxation in our DFT code (260 atoms): 227 s on 16 vCPUs (AMD EPYC).", "r²SCAN single point with a search for lower states in our DFT code, 4 runs (260 to 261 atoms): 201 to 275 s each on 32 vCPUs (AMD EPYC).", "sketches of the reaction's routes from a model of springs: 4 s on 2 vCPUs (AMD EPYC).", "searches for saddles and their ends with a learned potential, and not DFT (261 atoms): 18 s on one shared H100.", "r²SCAN single point in our DFT code, 3 runs (261 atoms): 66 to 101 s each on 16 vCPUs (AMD EPYC).", "r²SCAN relaxation of a reaction's end in our DFT code, 4 runs (261 atoms): 218 to 394 s each on 16 vCPUs (AMD EPYC).", "r²SCAN elastic band in our DFT code (261 atoms): 660 s on 32 vCPUs (AMD EPYC).", "HSE06 relaxation in our DFT code (260 atoms): 405 s on 32 vCPUs (AMD EPYC).", "HSE06 single point with a search for lower states in our DFT code (260 atoms): 1,134 s on 32 vCPUs (AMD EPYC).", "HSE06 relaxation of a reaction's end in our DFT code, 2 runs (261 atoms): 26 to 28 s each on one H200.", "HSE06 elastic band in our DFT code (261 atoms): 121 s on one H100.", "HSE06 single point with a search for lower states in our DFT code, 2 runs (261 atoms): 60 to 70 s each on one H200.", "HSE06 single point with a search for lower states in our DFT code (261 atoms): 62 s on one H100.", "HISS single point with a search for lower states in our DFT code, 2 runs (261 atoms): 79 to 85 s each on one H200.", "HISS single point with a search for lower states in our DFT code (260 atoms): 1,857 s on 32 vCPUs (Intel Xeon).", "HISS single point with a search for lower states in our DFT code (261 atoms): 82 s on one H100.", "r²SCAN displacements of hydrogen in our DFT code, 3 runs (261 atoms): 299 to 367 s each on 16 vCPUs (AMD EPYC)."]}